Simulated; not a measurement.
{"formula": "FrNiFeF6", "space_group": "Imma", "property": "refractive index and optical absorption", "method": {"name": "r²SCAN+U by independent particles, moved to HSE06's gap, without excitons, local fields, phonons or spin–orbit coupling", "program": "dft", "known_error": "We have no test on magnets, and in our tests on 54 other crystals with direct gaps over 1.2 eV, it missed the refractive index measured below the gap by 3% on average."}, "notes": ["In a magnet one shift for all transitions is crude, and those within an ion's own shell, which colour many such crystals, are missing.", "The onsets share the error of HSE06's gap. In our tests on 44 magnetic insulators of 3d metals, HSE06 missed the measured gap, mostly an edge of absorption, by 0.7 eV on average, and was usually too wide.", "Coordinates of k are in the reciprocal axes of the conventional cell.", "The remaining notes are on the crystal's structure and ground state.", "Nearly all the compounds of Fr from which the hull is built are copies of like elements' compounds, so a missing competing phase is likelier than usual.", "A non-collinear magnetic order, of which none was calculated, may be lower.", "In our tests on five chlorides and bromides, the gap in r²SCAN with a U was up to 1.5 eV too narrow. We have tested no fluoride, whose gap may be several eV too narrow.", "r²SCAN+U can choose the wrong magnetic order, or give one to a crystal that really has none."], "caution": "Some of these results are doubtful; see the notes after them.", "values": {"refractive_index_at_long_wavelengths": 1.57, "electronic_permittivity": 2.48, "refractive_index_at_589_nm": 1.59, "refractive_index_at_589_nm_by_polarisation": {"along a": 1.6, "along b": 1.57, "along c": 1.61}, "birefringence_at_long_wavelengths": 0.028, "birefringence_at_589_nm": 0.033, "abbe_number": 39, "onset_of_direct_absorption_at_1_per_μm_eV": 4.21, "onset_above_band_gap_eV": 0.81, "onset_of_direct_absorption_at_10_per_μm_eV": 5.85, "direct_absorption_at_589_nm_per_μm": 0, "efficiency_of_an_ideal_solar_cell_0.5_μm_thick_by_direct_absorption_percent": 0.5}, "structure": {"cell": {"a": 7.321, "b": 7.411, "c": 10.414}, "sites": [["Fr", "4e", 0, 0.25, 0.618], ["Ni", "4c", 0.25, 0.25, 0.25], ["Fe", "4a", 0, 0, 0], ["F", "4e", 0, 0.25, 0.3208], ["F", "4e", 0, 0.25, 0.9343], ["F", "16j", 0.1878, 0.0552, 0.1224]], "relaxed_in": "r²SCAN+U (U = 2.4 eV on Ni and 2.5 eV on Fe)", "starting_structure": "a guess, made by putting other elements into another crystal's structure, with its cell estimated from like compounds, by learned potentials and a fit to DFT's volumes"}, "ground_state": {"method": "r²SCAN+U", "program": "dft", "energy_above_hull_meV_per_atom": 0, "magnetic_order": "ferrimagnetic"}, "notes_on_the_results": {"notes": ["Every transition is moved up by 1.12 eV, which makes the least direct gap 3.52 eV, as in HSE06. The band gap in HSE06 is 3.40 eV, and without a phonon or the flip of a spin nothing is absorbed between the two.", "The transition across r²SCAN+U's least direct gap, at the zone-boundary point k = (0, 0, 1), is weak: its Kane energy 2|p|²/m is 0.03 eV, as a mean over polarisations (0.00 along a, 0.10 along b and 0.00 along c). That is summed over the 2 transitions within about 0.03 eV of the lowest. No transition at that point up to 3.0 eV higher has a mean Kane energy of 1 eV.", "Direct absorption that is under 1 per μm, but can still matter in a thick piece, begins at the least direct gap of 3.52 eV.", "Some polarisation reaches 1 per μm at 3.74 eV, but from 4.01 to 4.18 eV none does, and only at 4.46 eV do they all. By axis, it is first reached at 3.74 eV along a, 4.46 eV along b and 3.83 eV along c. In between, the strongest absorption falls back to 0.81 per μm, at 4.14 eV.", "Up to 11 eV, the mean ε₂, smoothed by 0.1 eV, has peaks of 0.54 at 5.1 eV, 1.1 at 6.4 eV, 0.93 at 7.6 eV and 1.3 at 9.6 eV.", "A weaker band lies below the main absorption, and the onset at 1 per μm may be either's."]}, "run_times": {"this_property": ["HSE06 single point with band energies (18 atoms, 3×3×3 k-mesh, bands at 5 k-points, spin-polarised): 56 s on 32 vCPUs (Intel Xeon).", "r²SCAN+U single point with independent-particle optics, 2 runs (18 atoms, 144 k-points, spin-polarised): 60 s (1 k-point for the optics, 47 empty bands) and 9.4 min (79 empty bands, k·p interpolation between the k-points) on 16 vCPUs (Intel Xeon).", "Together these used 3.3 vCPU-hours."]}}